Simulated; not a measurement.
{"formula": "LaPdAg2In4", "space_group": "R-3m", "property": "orbital make-up of the electronic states", "method": {"name": "r²SCAN, with Löwdin's projections of the states", "program": "our DFT code", "known_error": "In our tests on 61 crystals, our DFT code and VASP agreed within 0.05 eV on a centre and 1 point on a share nine times in ten, but another choice of orbitals often changes a share by 10 to 60% of itself, and typically moves a centre by 0.1 eV, or by 0.3 for an early metal's d and 0.7 for a metal's p."}, "notes": ["Our DFT code projects the states on free atoms' orbitals, made orthogonal by Löwdin's method, and our own script averages over energy, so counts and shares are approximate.", "A shell's centre is the mean energy of the middle 80% of its filled states, over all its element's atoms, and its marks are the means around their 10% and 90% points. Its count includes its share of the bonds, so a formally empty shell has one too.", "Energies are from the Fermi level, and states are counted down to −12 eV, or −17 for La 5d, In 5s and In 5p. A shell may have gaps between its marks, so its centre is a mean and needn't be a level. Weight in a distant band can pull a mark far out, and the centre too.", "Densities of states are of both spins, and are converged to about 5%, except beside narrow peaks and in dips. Those at the Fermi level are averaged over about 0.1 eV, so beside a steep edge they take in its tail.", "The rest of the states lies in shells that aren't named, such as most elements' outer s, or in no orbital, as between the atoms. Most metals' empty p shells aren't projected on, so their neighbours' counts and shares take in part of that weight.", "The d shell of La is wide enough to take in part of the neighbours' states, so its weight in the filled states and at the Fermi level can be too high.", "The f shell of La is empty in the free atom, so its count is mixed in from other states, and its weight in the filled states and at the Fermi level depends much on the projection.", "These states are calculated without spin–orbit coupling, which would split In 5p."], "values": {"filled_shells": {"La 5d": {"electrons_per_atom": 2.2, "centre_eV": -1.84, "lower_mark_eV": -5.8, "upper_mark_eV": -0.3}, "La 4f": {"electrons_per_atom": 0.1, "centre_eV": -1.13, "lower_mark_eV": -4.1, "upper_mark_eV": -0.1}, "Pd 4d": {"electrons_per_atom": 9.4, "centre_eV": -3.15, "lower_mark_eV": -4.6, "upper_mark_eV": -1.9}, "Ag 4d": {"electrons_per_atom": 9.7, "centre_eV": -5.31, "lower_mark_eV": -6.1, "upper_mark_eV": -4.3}, "In 5s": {"electrons_per_atom": 1.2, "centre_eV": -5.8, "lower_mark_eV": -8.3, "upper_mark_eV": -1.7}, "In 5p": {"electrons_per_atom": 2.2, "centre_eV": -2.98, "lower_mark_eV": -7.0, "upper_mark_eV": -0.5}}, "states_at_the_fermi_level_per_eV_per_atom": 0.43, "mean_states_per_eV_per_atom_in_ranges_from_the_fermi_level": {"−1.5 to 0 eV": 0.43, "−0.3 to 0 eV": 0.44, "0 to 0.3 eV": 0.42, "0 to 1.5 eV": 0.39}, "shares_at_the_fermi_level_percent": {"In 5p": 51, "La 5d": 24, "Pd 4d": 6, "In 5s": 5, "La 4f": 4, "Ag 4d": 4, "the rest": 6}, "states_at_the_fermi_level_per_eV_per_atom_of_its_element": {"La 5d": 0.85, "La 4f": 0.13, "Pd 4d": 0.2, "Ag 4d": 0.064, "In 5s": 0.046, "In 5p": 0.44}}, "structure": {"cell": {"a": 4.675, "c": 28.526}, "sites": [["La", "3a", 0, 0, 0], ["Pd", "3b", 0, 0, 0.5], ["Ag", "6c", 0, 0, 0.2413], ["In", "6c", 0, 0, 0.1321], ["In", "6c", 0, 0, 0.4002]], "relaxed_in": "r²SCAN", "starting_structure": "a calculated one from the Alexandria database"}, "ground_state": {"method": "r²SCAN", "program": "our DFT code", "energy_above_hull_meV_per_atom": 101, "magnetic_order": "none"}, "notes_on_the_results": {"notes": ["Within 1.5 eV of the Fermi level the density of states, per eV and atom and averaged over about 0.1 eV, is highest (0.82) at the upper end of that range. Within 1.5 eV of the Fermi level it is lowest (0.26) at +0.65 eV."]}, "run_times": {"this_property": ["Our DFT code, r²SCAN single point with density of states (8 atoms, 9×9×9 k-mesh, 16×16×16 k-mesh for the density of states): 24 s on 16 vCPUs (AMD EPYC)."]}}